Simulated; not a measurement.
{"formula": "SrY2Ir2", "space_group": "I4/mmm", "property": "plasma frequency and Fermi velocity", "method": {"name": "r²SCAN", "program": "The DFT code and BoltzTraP2 26.3.1", "known_error": "In our tests on 28 metals, its plasma frequencies missed the measured ones by 13% in the median and were mostly too high, most of all in the magnets Fe and FeSn, at 1.7 and 2.6 times the measured."}, "notes": ["BoltzTraP2 interpolated the bands from 957 irreducible k-points. The sums over the Fermi surface are at 300 K, without spin–orbit coupling. The plasma frequency is Drude's, unscreened. All electrons are taken to have one mean free path λ, which isn't calculated. Correlations that make electrons heavier are left out."], "values": {"plasma_frequency_eV": 2.59, "rms_fermi_velocity_1e5_m_per_s": 4.46, "resistivity_times_mean_free_path_1e-16_ohm_m2": 34.2, "lowest_plasma_frequency_eV": 2.59, "highest_plasma_frequency_eV": 2.61, "resistivity_times_mean_free_path_along_best_axis_1e-16_ohm_m2": 33.0, "resistivity_times_mean_free_path_along_worst_axis_1e-16_ohm_m2": 36.8}, "structure": {"cell": {"a": 4.666, "c": 11.816}, "sites": [["Sr", "2a", 0, 0, 0], ["Y", "4d", 0, 0.5, 0.25], ["Ir", "4e", 0, 0, 0.392]], "relaxed_in": "r²SCAN", "starting_structure": "a calculated one from the Alexandria database"}, "ground_state": {"method": "r²SCAN", "program": "dft", "energy_above_hull_meV_per_atom": 83, "magnetic_order": "none"}, "notes_on_the_results": {"notes": ["The plasma frequency is 2.59 eV in the ab plane and 2.61 along c, with a root mean square of 2.59. On their own k-mesh, these sums have 0.33 states per eV and atom at the Fermi level.", "The resistivity times λ is 33.0 × 10⁻¹⁶ Ω m² in the ab plane and 36.8 along c, with a harmonic mean of 34.2."]}, "run_times": {"this_property": ["r²SCAN single point with band energies, 5 runs (5 atoms, 400 k-points): from 10 s (bands at 153 k-points) to 30 s (bands at 320 k-points) on 4 vCPUs (Intel Xeon), summing to 93 s.", "r²SCAN single point with band energies, 2 runs (5 atoms, 400 k-points): 7 s (bands at 387 k-points) and 11 s (bands at 957 k-points) on 16 vCPUs (AMD EPYC).", "BoltzTraP2, band interpolation and Boltzmann transport, 4 runs (5 atoms, 3 bands): from 4 s (65 irreducible k-points) to 7 s (957 irreducible k-points) on 4 vCPUs (AMD EPYC), summing to 19 s.", "Together these used 12 vCPU-minutes."]}}